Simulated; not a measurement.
{"formula": "Ag2CuF5", "space_group": "Pbam", "property": "magnetic ground state among collinear orders", "method": {"name": "r²SCAN", "program": "dft", "known_error": "On oxides and halides that come out as metals without a U in our tests, it told rightly whether a magnet has a net moment or is an antiferromagnet in 25 of 44, and gave moments to 32 of 38 that have no magnetic order. Its competing phases and elements may have used one too. Put on one zero, their energies agreed within 0.13 meV per atom in nine of ten, but about one magnetic run in fifty ended in another state."}, "notes": ["The moments are spins alone, and a site's is that within a sphere whose radius is about 0.4 of its atom's shortest bond.", "A label such as F1 counts that element's sites, in the structure's order.", "Without a U, r²SCAN can turn an insulating oxide or halide with moments into a metal.", "r²SCAN can give a metal moments that are too large, or that the real one lacks, and can choose the wrong order."], "caution": "Some of these results are doubtful; see the notes after them.", "values": {"magnetic_order": "ferromagnetic", "kind_of_order_is_decided_in_this_method": true, "net_moment_μB_per_formula_unit": 2.0, "magnetisation_T": 0.24, "site_moments_μB": {"Ag": 0.21, "Cu": 0.97, "F1": 0.14, "F2": 0.13, "F3": 0.11}, "spin_polarisation_at_fermi_level_percent": -100, "whole_band_gap_of_the_insulating_spin_eV": 2.56, "list_of_orders": [{"order": "parallel spins", "energy_meV_per_magnetic_atom": 0}, {"order": "spins opposed in none of the Cu–Cu pairs at 3.17 Å and half at 5.75 Å", "energy_meV_per_magnetic_atom": 6.0}, {"order": "spins opposed in none of the Cu–Cu pairs at 3.17 Å and all at 5.75 Å", "energy_meV_per_magnetic_atom": 6.9}, {"order": "spins opposed in all of the Cu–Cu pairs at 3.17 Å and all at 5.75 Å", "energy_meV_per_magnetic_atom": 72}]}, "structure": {"cell": {"a": 6.522, "b": 9.472, "c": 3.173}, "sites": [["Ag", "4g", 0.0332, 0.3281, 0], ["Cu", "2b", 0, 0, 0.5], ["F", "2d", 0, 0.5, 0.5], ["F", "4g", 0.1565, 0.0766, 0], ["F", "4h", 0.1444, 0.827, 0.5]], "relaxed_in": "r²SCAN", "starting_structure": "a calculated one from the Alexandria database"}, "ground_state": {"method": "r²SCAN", "program": "dft", "energy_above_hull_meV_per_atom": 31}, "notes_on_the_results": {"notes": ["By their coarse meshes of k-points, the list's energies can be several meV off.", "The polarisation is averaged over about 0.1 eV, and is negative since it favours the minority spin.", "The pairs that F bridges at over 140° are Ag–F–Ag at 4.57 Å (180°).", "This is the lowest state found from 28 collinear starts. The list's distances and energies, per Cu, are from rougher runs with fewer k-points, on the structure relaxed from parallel spins. With the two compared states relaxed and with the full k-points, the best other state lies 5.9 meV per Cu higher. The list leaves out further states, from +72 up.", "It is a half-metal, with its gap in the majority spin."]}}